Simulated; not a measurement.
{"formula": "Sn2TeS6", "space_group": "P-31m", "property": "infrared spectrum", "method": {"name": "r²SCAN+rVV10, from the harmonic vibrations at Γ and the Born charges, with the response to a field in r²SCAN", "program": "dft", "known_error": "In our tests of r²SCAN on 200 measured infrared and Raman lines of 41 crystals, half of the frequencies were within 1.6% and nine in ten within 7%, soft ones worst, but no intensity was compared with a measurement."}, "notes": ["By symmetry, the optical modes are 2A1g + 4Eg, seen in Raman spectra alone; 3A2u + 4Eu, seen in infrared spectra alone; and A1u + 2A2g, seen in neither.", "Only a few kinds of bond are examined in naming a mode's motion, so it may also stretch others.", "The lines are at their harmonic, transverse frequencies. Stability away from Γ wasn't calculated. Intensities are areas, averaged over directions and for a mole of the formula as it's written. A relative one has the largest as 100, and is null where symmetry forbids the line. Brackets give the direction of the field that is absorbed. Only the main shares of the kinetic energy are given.", "The values leave out spin–orbit coupling.", "The remaining notes are on the crystal's structure and ground state.", "Without spin–orbit coupling, a narrow gap in r²SCAN+rVV10 of a compound of Sb, Te, Hg or Tl can be too wide as well as too narrow."], "values": {"infrared_active_lines": 7, "strongest_line_cm-1": 130, "its_intensity_km_per_mol": 3339, "total_intensity_km_per_mol": 5924, "highest_polar_longitudinal_frequency_cm-1": 346, "lines": [{"frequency_cm-1": 69, "symmetry": "A2u (∥ c)", "relative_intensity": 0, "raman_active": false, "kinetic_energy": "Te 56%, Sn 28%, S 16%"}, {"frequency_cm-1": 70, "symmetry": "A2g", "relative_intensity": null, "raman_active": false, "kinetic_energy": "Sn 85%, S 15%"}, {"frequency_cm-1": 130, "symmetry": "Eu (⊥ c)", "relative_intensity": 100, "raman_active": false, "kinetic_energy": "Te 56%, S 44%", "motion": "stretches Te–S"}, {"frequency_cm-1": 132, "symmetry": "A2u (∥ c)", "relative_intensity": 0, "raman_active": false, "kinetic_energy": "S 84%", "motion": "stretches Te–S and Sn–S"}, {"frequency_cm-1": 143, "symmetry": "Eu (⊥ c)", "relative_intensity": 55, "raman_active": false, "kinetic_energy": "S 45%, Sn 41%"}, {"frequency_cm-1": 146, "symmetry": "Eg", "relative_intensity": null, "raman_active": true, "kinetic_energy": "Sn 87%"}, {"frequency_cm-1": 215, "symmetry": "Eg", "relative_intensity": null, "raman_active": true, "kinetic_energy": "S 99%", "motion": "stretches Sn–S"}, {"frequency_cm-1": 232, "symmetry": "Eu (⊥ c)", "relative_intensity": 16, "raman_active": false, "kinetic_energy": "S 90%", "motion": "stretches Sn–S"}, {"frequency_cm-1": 244, "symmetry": "A2g", "relative_intensity": null, "raman_active": false, "kinetic_energy": "S 85%, Sn 15%", "motion": "stretches Sn–S"}, {"frequency_cm-1": 254, "symmetry": "Eg", "relative_intensity": null, "raman_active": true, "kinetic_energy": "S 100%", "motion": "stretches Te–S"}, {"frequency_cm-1": 264, "symmetry": "Eu (⊥ c)", "relative_intensity": 0, "raman_active": false, "kinetic_energy": "S 88%", "motion": "stretches Sn–S"}, {"frequency_cm-1": 264, "symmetry": "A1g", "relative_intensity": null, "raman_active": true, "kinetic_energy": "S 100%"}, {"frequency_cm-1": 272, "symmetry": "A1u", "relative_intensity": null, "raman_active": false, "kinetic_energy": "S 100%", "motion": "stretches Sn–S"}, {"frequency_cm-1": 295, "symmetry": "Eg", "relative_intensity": null, "raman_active": true, "kinetic_energy": "S 88%", "motion": "stretches Sn–S"}, {"frequency_cm-1": 299, "symmetry": "A1g", "relative_intensity": null, "raman_active": true, "kinetic_energy": "S 100%"}, {"frequency_cm-1": 335, "symmetry": "A2u (∥ c)", "relative_intensity": 5, "raman_active": false, "kinetic_energy": "S 66%, Sn 21%", "motion": "stretches Sn–S and Te–S"}]}, "structure": {"cell": {"a": 6.427, "c": 5.988}, "sites": [["Sn", "2c", "1/3", "2/3", 0], ["Te", "1a", 0, 0, 0], ["S", "6k", 0.3456, 0, 0.2485]], "relaxed_in": "r²SCAN+rVV10", "starting_structure": "a calculated one from the Alexandria database"}, "ground_state": {"method": "r²SCAN+rVV10", "program": "dft", "energy_above_hull_meV_per_atom": 38, "magnetic_order": "none"}, "notes_on_the_results": {"notes": ["The Born charges, as means over directions and each element's atoms, are 3.97 for Sn, 5.77 for Te and −2.29 for S. A line's dipole needn't follow from the mean Born charges, since their principal values run from 1.16 to 5.38 for Sn, from 2.24 to 7.53 for Te and from −4.21 to −0.66 for S."]}, "run_times": {"this_property": ["r²SCAN+rVV10 finite-difference Γ-point phonons with their ground state (9 atoms, 81 k-points): 46 s on 16 vCPUs (Intel Xeon).", "r²SCAN DFPT permittivity and Born charges with their ground state (9 atoms, 81 k-points, further k-points of its own for the field's response): 24 s on 16 vCPUs (Intel Xeon).", "Together these used 19 vCPU-minutes."]}}